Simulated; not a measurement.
{"material": "amorphous SiO₂/largely crystalline HfO₂ with an oxide layer of 50% W and 50% Yb, at 10.9×10¹⁴ cations/cm²", "family": "thinner and thicker dipole layers between amorphous silica and largely crystalline hafnia", "design": {"dopant": "Yb", "codopant": "W", "share": 50, "cations": 12}, "added_cations_1e14_per_cm2": {"W": 5.44, "Yb": 5.44}, "method": "Learned potentials made this structure. NEP89 quenched the two films, and PET-MAD relaxed them, and then, with every mass set to 25 u, melted the middle of the stack at 5000 K, held it at 3200 K for 4.5 ps, cooled it to 1400 K in 9 ps and then to 100 K, and relaxed it. r²SCAN in VASP at 420 eV (PAW, Γ point, dipole correction) then relaxed it for up to 12 steps, towards 0.12 eV/Å. Atoms tagged 0 stayed where the potentials put them, and those tagged 2 moved as one body. A threshold shift is the vacuum step of a blank, which is the same stack with a layer of HfO₂, less this stack's. The learned potential is poor for open 4f shells, so it melted Lu in place of Yb, and only the DFT relaxation tells the two apart. There Yb is trivalent, with its 4f electrons held in the core, so their levels are left out of the gap. Our DFT code has no PAW file of Eu, Gd or Yb with 4f in the core, so VASP calculated these cells. The undoped ones are our DFT code's. The blank's layer has as many cations as this one. What HSE06 adds to the blank is taken from a blank with eight. No cell was tested for whether bonds still join the silica to the hafnia.", "check_against_measurements": "At this dose the method failed its check. With La, Al and Y, mean shifts from the blank were 0.37 V off, where predicting no shift gives 0.29, though the three came out in the measured order. From the stack with no layer, which wasn't the check's zero, they were 0.20 V off. The measured values were interpolated or scaled from other doses, and the other elements and quantities are unchecked at this one. No measured shift was compared for W. No measured shift was compared for Yb.", "limits": "There is no silicon channel, gate metal or fixed charge, and the layer was put at the interface by hand. The potentials have no explicit long-range electrostatics. PET-MAD's energies favour large dipoles more than r²SCAN's do, so it probably exaggerates differences between layers. The slab's free faces can set its gap. The melt's height is fixed by an assumed volume for each oxide, which the added thickness mostly repeats.", "note": "This is one small glass. Its step scatters from glass to glass by 0.6 to 1.2 V, depending on the layer, so only the mean of many is a prediction. A state's shares are of its weight inside VASP's PAW spheres, and another division would give other shares.", "zero_of_the_shifts": "The blank only adds HfO₂ to HfO₂, which should shift nothing, yet its vacuum step lies 0.41 ± 0.05 V from that of the stack with no layer, for an unknown cause. So the zero of these shifts is unsure by about that much, and those from the blank were mostly more negative than the measured ones. This layer's mean shift is negative from the blank and positive from the stack with no layer, so the calculation doesn't show which way it moves a threshold.", "threshold_shift_of_all_cells_V": {"mean": -0.281, "standard_error": 0.092, "cells": 128, "mean_from_the_stack_with_no_layer": 0.129}, "r2SCAN": {"vacuum_step_hafnia_less_silica_eV": -3.258, "slab_gap_eV": 0.999, "highest_filled_state_shares": {"Si": 0.0, "O": 0.95, "Hf": 0.0, "Yb": 0.04, "W": 0.0}, "lowest_empty_state_shares": {"Si": 0.0, "O": 0.22, "Hf": 0.07, "Yb": 0.02, "W": 0.68}, "threshold_shift_V": 1.406, "largest_force_left_eV_per_angstrom": 0.505, "dopants": {"W": {"effective_coordination_number": 4.65, "oxygen_bond_angstrom": 1.853, "share_of_its_oxygens_on_Si": 0.11, "share_of_its_oxygens_on_Hf": 0.54}, "Yb": {"effective_coordination_number": 5.01, "oxygen_bond_angstrom": 2.17, "share_of_its_oxygens_on_Si": 0.45, "share_of_its_oxygens_on_Hf": 0.38}}, "Si_O_Si_bridges": 40, "oxygens_on_one_Si": 16, "O_O_bonds": 0}, "structure_from_the_learned_potentials": {"cell_angstrom": [10.5, 10.5, 32.0], "elements": "Si O O O O O O Si O Si O O Si O Si Si O O O O O O O Si O Si Si Si O Si O O Si O Si O O O Si Si O O O O O O Si Si O O O O O O Si Si O O O O O Si Si O O O O Si O Si O Si Hf O O Hf O O Hf Hf Hf O O Hf O O Hf O O O O O O Hf Hf O O Hf O O O O O O O O Hf O O Hf O O Hf Hf O O Hf O O O O O O Hf O Hf O O O Hf O O O Hf Hf Hf Hf O O O O O Hf Hf Yb O W W O O O O O O O O Yb Yb O O W Yb O O O O Yb O O W O O W Yb W O O O O O O O O", "tags": "111010101010111010011001010101100011111010010110000111001101001101000001211112221112221121212212111211121112221221221211222121111212212121212222111111111111111111111111111111111111111", "positions_angstrom": [[0.172, 6.399, 14.745], [1.636, 2.13, 12.463], [2.404, 7.974, 12.223], [4.388, 4.452, 6.319], [6.19, 9.144, 17.514], [7.135, 4.186, 6.252], [3.008, 0.415, 14.07], [8.097, 5.47, 6.627], [8.042, 9.914, 12.385], [2.338, 1.19, 6.063], [6.117, 1.462, 10.042], [5.652, 2.505, 7.696], [5.7, 6.295, 9.288], [10.178, 5.895, 13.254], [9.598, 10.206, 12.343], [0.326, 8.301, 8.688], [0.858, 4.826, 20.546], [5.387, 7.601, 8.296], [7.51, 8.94, 7.23], [4.972, 10.044, 11.252], [3.659, 4.425, 13.332], [2.685, 3.723, 8.031], [7.8, 0.941, 7.82], [0.414, 2.283, 11.326], [9.202, 10.196, 5.674], [4.646, 1.007, 10.657], [0.176, 9.542, 6.006], [5.189, 4.817, 13.824], [9.549, 5.746, 5.926], [2.794, 0.949, 12.585], [10.225, 3.613, 11.991], [5.148, 8.707, 6.034], [6.307, 1.23, 8.468], [0.181, 9.492, 7.62], [1.547, 8.94, 11.338], [1.555, 5.58, 15.076], [9.331, 7.884, 9.266], [10.464, 8.996, 11.706], [0.018, 5.241, 11.793], [5.132, 10.328, 6.291], [6.232, 3.612, 13.574], [1.743, 5.409, 6.091], [5.978, 4.854, 8.533], [1.628, 5.224, 11.768], [0.517, 6.892, 7.898], [3.524, 1.668, 9.631], [8.642, 4.891, 16.689], [0.481, 6.482, 6.324], [0.49, 7.967, 5.538], [2.345, 2.781, 5.606], [3.814, 0.568, 5.746], [7.157, 6.608, 9.991], [1.497, 8.588, 9.734], [10.272, 10.426, 13.815], [2.765, 4.144, 6.461], [6.256, 7.944, 6.966], [9.906, 1.057, 11.443], [4.472, 6.141, 10.246], [8.501, 5.274, 8.202], [4.179, 1.688, 12.108], [6.557, 0.323, 5.628], [7.849, 10.387, 6.559], [0.017, 9.581, 15.192], [0.318, 7.993, 14.874], [1.267, 0.123, 5.434], [1.035, 2.523, 9.844], [5.297, 0.058, 7.916], [2.272, 2.344, 8.776], [1.971, 1.234, 7.647], [5.749, 4.013, 7.142], [7.004, 6.656, 6.347], [8.664, 6.39, 9.457], [9.899, 2.211, 26.131], [6.714, 9.538, 20.758], [9.974, 7.413, 22.472], [5.327, 5.592, 22.475], [9.798, 0.457, 22.061], [3.501, 3.96, 26.558], [2.058, 7.459, 25.036], [4.649, 5.708, 26.124], [6.258, 2.79, 15.4], [4.26, 1.978, 15.739], [6.93, 3.976, 22.872], [9.897, 5.71, 26.14], [5.899, 5.709, 24.539], [5.941, 0.458, 26.505], [0.399, 2.119, 22.478], [1.626, 3.993, 22.88], [8.749, 7.462, 26.566], [4.399, 3.762, 22.507], [8.752, 0.467, 26.566], [1.599, 0.444, 23.026], [8.75, 3.959, 26.561], [4.647, 9.206, 26.13], [5.736, 9.423, 22.561], [0.648, 9.204, 24.554], [9.533, 9.111, 20.684], [7.92, 3.828, 21.077], [1.758, 5.658, 17.904], [0.692, 3.962, 26.504], [7.162, 7.585, 22.764], [6.964, 0.516, 23.002], [9.002, 5.626, 20.921], [3.176, 9.207, 24.742], [4.71, 4.389, 18.317], [9.719, 4.575, 17.988], [5.658, 2.662, 18.915], [8.428, 2.212, 24.742], [0.692, 0.46, 26.504], [7.314, 7.461, 25.033], [6.354, 5.468, 20.831], [3.5, 7.458, 26.557], [9.899, 9.21, 26.141], [8.321, 7.521, 21.126], [8.427, 9.213, 24.755], [3.173, 5.709, 24.741], [2.648, 0.769, 19.725], [0.655, 2.21, 24.549], [4.46, 0.394, 22.24], [6.509, 2.281, 20.788], [0.647, 5.713, 24.553], [3.179, 2.208, 24.748], [5.941, 3.965, 26.505], [5.539, 2.041, 22.51], [3.501, 0.457, 26.561], [0.544, 9.292, 22.368], [1.708, 7.061, 20.086], [7.481, 5.864, 17.219], [9.543, 5.802, 15.721], [7.315, 0.462, 25.038], [4.574, 7.707, 22.398], [8.426, 5.712, 24.751], [5.94, 7.455, 26.5], [0.083, 5.415, 22.441], [7.312, 3.962, 25.033], [6.218, 5.734, 18.671], [4.647, 2.209, 26.137], [7.22, 3.967, 19.071], [5.901, 2.215, 24.554], [4.366, 7.978, 19.787], [0.691, 7.461, 26.514], [5.902, 9.205, 24.547], [2.063, 3.958, 25.032], [2.064, 0.458, 25.034], [7.449, 0.051, 16.489], [4.869, 6.959, 17.38], [2.662, 1.141, 15.915], [9.43, 0.442, 20.01], [7.007, 7.516, 19.446], [6.766, 1.001, 14.682], [4.629, 10.47, 19.307], [9.541, 3.732, 22.562], [2.585, 1.25, 17.783], [8.189, 0.198, 18.784], [9.238, 2.237, 20.432], [1.594, 2.057, 20.893], [3.572, 6.311, 12.019], [6.17, 10.166, 13.035], [3.808, 9.74, 16.476], [3.6, 5.827, 21.238], [4.747, 8.335, 16.045], [1.721, 3.97, 13.659], [5.073, 4.65, 15.495], [5.366, 6.271, 13.227], [0.499, 0.372, 19.24], [5.973, 8.88, 14.851], [3.417, 5.526, 16.489], [3.924, 2.33, 19.995], [9.623, 5.717, 10.582], [5.744, 9.042, 19.282], [2.172, 10.446, 11.488], [1.968, 7.575, 22.778], [0.33, 5.694, 18.945], [2.829, 3.843, 21.032], [2.958, 7.625, 21.181], [9.239, 9.724, 16.123], [9.94, 7.168, 18.849], [1.689, 2.53, 15.382], [8.03, 3.561, 16.049], [1.294, 10.29, 15.911], [3.592, 7.315, 15.197], [2.268, 9.452, 20.938], [6.341, 1.758, 17.338]]}, "structure_after_r2SCAN": {"cell_angstrom": [10.5, 10.5, 32.0], "elements": "Si O O O O O O Si O Si O O Si O Si Si O O O O O O O Si O Si Si Si O Si O O Si O Si O O O Si Si O O O O O O Si Si O O O O O O Si Si O O O O O Si Si O O O O Si O Si O Si Hf O O Hf O O Hf Hf Hf O O Hf O O Hf O O O O O O Hf Hf O O Hf O O O O O O O O Hf O O Hf O O Hf Hf O O Hf O O O O O O Hf O Hf O O O Hf O O O Hf Hf Hf Hf O O O O O Hf Hf Yb O W W O O O O O O O O Yb Yb O O W Yb O O O O Yb O O W O O W Yb W O O O O O O O O", "tags": "111010101010111010011001010101100011111010010110000111001101001101000001211112221112221121212212111211121112221221221211222121111212212121212222111111111111111111111111111111111111111", "positions_angstrom": [[0.004, 6.51, 14.722], [1.626, 2.219, 12.437], [2.257, 7.949, 12.272], [4.388, 4.452, 6.319], [5.869, 9.269, 17.432], [7.135, 4.186, 6.252], [2.82, 0.592, 14.184], [8.097, 5.47, 6.627], [7.937, 10.009, 12.39], [2.338, 1.19, 6.063], [6.07, 1.45, 10.049], [5.652, 2.505, 7.696], [5.676, 6.295, 9.28], [10.166, 5.887, 13.233], [9.499, 10.275, 12.34], [0.326, 8.301, 8.688], [0.296, 5.239, 20.492], [5.387, 7.601, 8.296], [7.51, 8.94, 7.23], [4.913, 9.964, 11.164], [3.412, 4.542, 13.566], [2.685, 3.723, 8.031], [7.8, 0.941, 7.82], [0.388, 2.312, 11.298], [9.202, 10.196, 5.674], [4.602, 0.954, 10.637], [0.176, 9.542, 6.006], [5.023, 4.884, 13.844], [9.549, 5.746, 5.926], [2.723, 0.997, 12.643], [10.149, 3.615, 11.985], [5.148, 8.707, 6.034], [6.307, 1.23, 8.468], [0.181, 9.492, 7.62], [1.441, 8.96, 11.393], [1.304, 5.629, 15.186], [9.32, 7.892, 9.25], [10.356, 9.03, 11.757], [-0.048, 5.241, 11.746], [5.132, 10.328, 6.291], [5.962, 3.62, 13.518], [1.743, 5.409, 6.091], [5.978, 4.854, 8.533], [1.554, 5.181, 11.701], [0.517, 6.892, 7.898], [3.471, 1.668, 9.69], [8.392, 5.067, 16.567], [0.481, 6.482, 6.324], [0.49, 7.967, 5.538], [2.345, 2.781, 5.606], [3.814, 0.568, 5.746], [7.126, 6.626, 9.982], [1.445, 8.606, 9.79], [10.143, 10.546, 13.821], [2.765, 4.144, 6.461], [6.256, 7.944, 6.966], [9.881, 1.084, 11.416], [4.44, 6.153, 10.238], [8.501, 5.274, 8.202], [4.199, 1.546, 12.18], [6.557, 0.323, 5.628], [7.849, 10.387, 6.559], [-0.166, 9.679, 15.186], [0.193, 8.106, 14.83], [1.267, 0.123, 5.434], [1.011, 2.544, 9.823], [5.297, 0.058, 7.916], [2.272, 2.344, 8.776], [1.971, 1.234, 7.647], [5.749, 4.013, 7.142], [7.004, 6.656, 6.347], [8.626, 6.412, 9.43], [9.16, 2.514, 26.016], [6.349, 9.652, 20.87], [9.267, 7.772, 22.545], [4.825, 5.948, 22.33], [9.184, 0.682, 22.015], [2.762, 4.262, 26.443], [1.319, 7.761, 24.921], [3.91, 6.01, 26.009], [6.083, 2.871, 15.369], [4.064, 2.106, 15.896], [6.308, 4.295, 22.788], [9.158, 6.013, 26.024], [5.16, 6.012, 24.424], [5.202, 0.76, 26.39], [-0.205, 2.456, 22.304], [1.002, 4.3, 22.773], [8.01, 7.764, 26.451], [3.792, 4.173, 22.464], [8.013, 0.77, 26.451], [0.956, 0.75, 22.915], [8.011, 4.261, 26.446], [3.908, 9.508, 26.014], [5.065, 9.759, 22.438], [-0.091, 9.506, 24.439], [9.126, 9.297, 20.603], [7.407, 4.125, 21.032], [1.676, 5.581, 17.936], [-0.047, 4.264, 26.389], [6.416, 7.724, 22.734], [6.189, 0.843, 22.928], [8.394, 6.005, 20.921], [2.437, 9.51, 24.627], [4.458, 4.428, 18.172], [9.488, 4.686, 17.822], [5.351, 2.732, 18.839], [7.689, 2.514, 24.627], [-0.047, 0.763, 26.389], [6.575, 7.763, 24.917], [5.838, 5.654, 20.69], [2.761, 7.761, 26.442], [9.16, 9.512, 26.026], [7.71, 7.874, 21.178], [7.688, 9.515, 24.64], [2.434, 6.011, 24.626], [2.38, 1.099, 19.923], [-0.084, 2.512, 24.434], [3.809, 0.696, 21.879], [6.116, 2.531, 20.799], [-0.092, 6.016, 24.437], [2.44, 2.51, 24.632], [5.202, 4.268, 26.389], [4.857, 2.418, 22.302], [2.762, 0.759, 26.445], [-0.057, 9.559, 22.297], [1.294, 7.379, 19.807], [7.241, 5.999, 17.201], [9.244, 6.032, 15.606], [6.576, 0.764, 24.923], [3.906, 8.048, 22.344], [7.687, 6.014, 24.636], [5.201, 7.758, 26.385], [-0.538, 5.784, 22.338], [6.573, 4.264, 24.917], [5.888, 5.855, 18.555], [3.908, 2.511, 26.022], [6.89, 4.103, 19.04], [5.162, 2.518, 24.439], [3.879, 8.609, 19.7], [-0.048, 7.763, 26.399], [5.162, 9.507, 24.432], [1.324, 4.261, 24.916], [1.325, 0.76, 24.918], [7.221, 0.125, 16.437], [4.548, 7.038, 17.359], [2.466, 1.24, 16.024], [8.98, 0.672, 19.982], [6.556, 7.751, 19.391], [6.573, 1.075, 14.664], [4.768, 11.075, 19.198], [8.964, 4.069, 22.485], [2.392, 1.329, 17.968], [7.708, 0.322, 18.783], [8.867, 2.497, 20.467], [1.154, 2.391, 20.824], [3.431, 6.283, 11.974], [6.03, 10.255, 12.978], [3.505, 9.822, 16.458], [3.2, 6.194, 20.974], [4.461, 8.415, 16.0], [1.451, 4.023, 13.718], [5.029, 4.771, 15.517], [5.218, 6.298, 13.18], [0.074, 0.654, 19.267], [5.694, 8.97, 14.809], [3.213, 5.507, 16.366], [3.603, 2.688, 20.187], [9.551, 5.724, 10.568], [5.438, 9.372, 19.207], [2.101, 10.443, 11.605], [1.265, 7.722, 22.569], [0.081, 5.887, 18.703], [2.29, 4.24, 20.951], [2.409, 7.946, 21.045], [9.007, 9.763, 16.064], [9.782, 7.363, 18.3], [1.492, 2.65, 15.505], [7.835, 3.728, 15.905], [1.043, 10.441, 15.984], [3.347, 7.36, 15.132], [1.743, 9.745, 20.923], [6.244, 1.948, 17.287]]}, "run_times": ["melt and quench of 2 cells with the learned potential PET-MAD, 64 runs (183 atoms): 2,363 to 5,221 s each on 4 vCPUs (AMD EPYC, Intel Xeon).", "r²SCAN relaxation in VASP, 128 runs (183 atoms): 1,918 to 6,652 s each on 16 vCPUs (AMD EPYC, Intel Xeon).", "HSE06 single point in VASP, 4 runs (183 atoms): 1,917 to 3,871 s each on 16 vCPUs (AMD EPYC)."]}